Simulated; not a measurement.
{"formula": "MgZrN2", "space_group": "I4_1/amd", "property": "point defect", "of": {"defect": "Nb on Zr's site"}, "method": {"name": "r²SCAN supercell at one k-point, searched from several starting structures in PBEsol, relaxed in VASP, given its energies by single points in our DFT code, corrected for its size, and set against HSE06's band edges", "program": "VASP 6.6.1 for the supercells' structures, with our DFT code for their energies, our DFT code for the band edges and the permittivity, and pydefect 0.10.1 for the correction", "known_error": "Twenty donors' levels were 0.15 eV from measured ones on average, but the seven deeper than 0.1 eV were 0.4 off and the worst 1.4; formation energies were 0.5 eV off for Schottky and Frenkel pairs, nearly all in halides, and a like calculation of neutral oxygen vacancies was 0.8 eV off. All those tests but the oxygen vacancies' had VASP's energies for the supercells, and not our DFT code's. The cells weren't relaxed again in our DFT code, which would usually change the energies only slightly."}, "notes": ["Charges from +1 to −1 were calculated, in a supercell of 80 atoms whose images lie 10.0 Å apart. There, at one mean-value k-point, away from Γ, VASP relaxed ten defect structures with PBEsol, and then, with r²SCAN, the best at each charge that the defect held. A relaxation stops, often at its first step in the second functional, once it is predicted to gain under 4 meV more in the first or 8 meV in the second, and that gain is counted. One that runs out of steps may have up to 50 meV left. The size correction (after Kumagai and Oba) uses a static permittivity of 42 to 56 by axis.", "Only the nearest neighbours are listed, so longer bonds may be left out."], "caution": "Some of these results are doubtful; see the notes after them.", "structure": {"origin_choice": 2, "cell": {"a": 4.457, "c": 9.209}, "sites": [["Mg", "4a", 0, 0.75, 0.125], ["Zr", "4b", 0, 0.25, 0.375], ["N", "8e", 0, 0.25, 0.1347]], "relaxed_in": "r²SCAN", "starting_structure": "a calculated one from the Materials Project"}, "values": {"host_band_gap_eV": 1.6, "stable_charges": [1, 0], "transition_levels": [{"charges": "+1/0", "above_valence_band_eV": 1.59, "below_conduction_band_eV": 0.0, "kind": "shallow donor"}], "formation_energy_with_fermi_level_at_valence_band_top_eV": {"+1": -1.38, "0": 0.22}, "formation_energy_with_fermi_level_in_mid_gap_eV": -0.58, "growth_for_these_energies": {"favours_the_defect": "most", "chemical_potentials_from_elements_at_0_K_eV": {"Nb": -2.01, "Zr": -3.2}, "in_equilibrium_with": ["solid MgNb₂N₃ from our own calculations", "solid Mg₂NbN₃ from the Materials Project"]}}, "ground_state": {"method": "r²SCAN", "program": "our DFT code", "energy_above_hull_meV_per_atom": 0, "magnetic_order": "none"}, "notes_on_the_results": {"notes": ["Aligned by the mean electrostatic potential, HSE06's valence-band top lies 0.53 eV below r²SCAN's, and its conduction-band bottom 0.07 eV above r²SCAN's, whose gap is 1.00 eV with the supercell's settings. Unless it is said below, a deep level stays put while those edges move, so its depth changes by that edge's shift.", "The formation energies and levels are from single points in our DFT code with r²SCAN, at the same k-point, on the structures that VASP relaxed: the perfect cell's and the defect's at charges of +1, 0 and −1. The elements' energies are our DFT code's too, as the chemical potentials are. The structures, the spins, the orbitals that decide which states count and the band masses are VASP's. So are r²SCAN's own gap and band edges above.", "The level (+1/0) is shallow: no deeper state of its electron was found by a search that began in PBEsol, and a hydrogen-like model with a calculated band mass of 0.29 free-electron masses binds it by under 0.01 eV.", "At a charge of +1, it has 6 N at 2.14 to 2.19 Å, where Zr had 6 N at 2.22 Å.", "Where Nb has a partly filled d or f shell, its levels are less sure, since r²SCAN misplaces such a shell. At a charge of −1 the extra electrons spread widely from each of the search's usual starting structures that settled in PBEsol, whose conduction band lies too low. So four distorted starting structures were relaxed again at a k-point where that band lies 0.55 eV higher. The lowest structure that kept those electrons localised was relaxed in r²SCAN at the usual k-point, and kept them there too.", "With the Fermi level at the valence-band top, the formation energy is 3.08 eV at a charge of −1. By these runs that charge is never stable, and in a larger cell the defect may not keep it.", "N₂ is taken as no richer than at 1000 K and 1 bar, and all else is at 0 K. With the Fermi level less than 1.38 eV above the valence-band top its energy is below zero, so it would form until it had pushed the Fermi level back.", "The remaining notes are on the crystal's structure and ground state.", "At its size, the gap in r²SCAN is typically 20 to 40% too narrow, by our tests, and can be under half the real one."]}, "run_times": {"this_property": ["Our DFT code, r²SCAN single point, 5 runs: from 2 s (8 atoms, 5×5×5 k-mesh) to 85 s (80 atoms, 1 k-point, spin-polarised) on 4 vCPUs, summing to 3.6 min.", "Our DFT code, HSE06 single point (8 atoms, 147 k-points): 9.7 min on 16 vCPUs (Intel Xeon).", "Our DFT code, r²SCAN single point with band energies (8 atoms, 245 k-points, bands at 4 k-points): 4 s on 4 vCPUs (Intel Xeon 6975P-C).", "Our DFT code, r²SCAN DFPT Γ-point phonons, permittivity and Born charges with their ground state (8 atoms, 245 k-points, 980-point k-mesh for the density and further k-points of its own for the field's response): 32 s on 16 vCPUs (Intel Xeon).", "pydefect, finite-size charge corrections, 12 runs: 2 to 3 s each on 4 vCPUs, summing to 27 s.", "Its runs, timed or not, include those on the perfect crystal, and any on an element, but not those behind its hull of competing phases."]}}